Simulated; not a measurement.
{"formula": "Mg2B24C", "space_group": "P-4n2", "property": "Pockels effect", "method": {"name": "r²SCAN perturbation theory for χ⁽²⁾, the Raman tensors, the Born charges and the vibrations at Γ, in a clamped cell at 0 K and at low optical frequency", "program": "The DFT code, with our own scripts for combining those by Veithen, Gonze and Ghosez's formula", "known_error": "In our tests on ten bulk crystals with gaps over 1.5 eV in r²SCAN, a main entry was typically 16% from the measured one and 0.6 to 1.3 times it, but three or four times off against films of AlN and GaN, and other entries were rougher."}, "notes": ["r is in Voigt's notation, with x, y and z along a, b and c. Symmetry gives the entries that aren't listed, and all change sign in the inverted crystal.", "Each largest value is over all polarisations of the light and directions of the field. The field's sense, which isn't given, is the one that makes r positive, and its parts' signs follow that.", "A field E changes the refractive index n by −n³rE/2.", "The remaining notes are on the crystal's structure and ground state.", "The gap in r²SCAN is typically 20 to 30% too narrow, by our tests."], "structure": {"cell": {"a": 8.947, "c": 5.077}, "sites": [["Mg", "2a", 0, 0, 0], ["Mg", "2c", 0, 0.5, 0.25], ["B", "8i", 0.0778, 0.2407, 0.9153], ["B", "8i", 0.0797, 0.3252, 0.5985], ["B", "8i", 0.0926, 0.7692, 0.0874], ["B", "8i", 0.0985, 0.6938, 0.4164], ["B", "8i", 0.116, 0.1283, 0.6245], ["B", "8i", 0.2354, 0.2514, 0.4149], ["C", "2b", 0, 0, 0.5]], "relaxed_in": "r²SCAN", "starting_structure": "a calculated one from the Materials Project"}, "values": {"largest_r_pm_per_V": 0.39, "largest_n3r_pm_per_V": 8.54, "largest_n3r_over_the_permittivity_along_the_field_pm_per_V": 0.84, "of_the_largest_r": {"light_polarised": "at θ = 56° from z and φ = 0° from x", "field": "at θ = 52° from z and φ = 0° from x", "electrons_part_pm_per_V": 0.41, "ions_part_pm_per_V": -0.02, "clamped_permittivity_along_the_field": 10.2, "vibrations_that_give_most": [{"frequency_cm-1": 396, "part_pm_per_V": -0.05, "kinetic_energy": "53% on Mg and 47% on B"}]}, "r_pm_per_V": {"r13": -0.35, "r51": -0.33}, "electrons_parts_pm_per_V": {"r13": -0.35, "r51": -0.36}, "ions_parts_pm_per_V": {"r13": 0.0, "r51": 0.02}, "refractive_indices_for_light_polarised": {"across c": 2.807, "along c": 2.771}}, "ground_state": {"method": "r²SCAN", "program": "dft", "energy_above_hull_meV_per_atom": 0, "magnetic_order": "none"}, "notes_on_the_results": {"notes": ["The electrons' response keeps r²SCAN's own gap, which is about 3.0 eV on its k-mesh, though a mesh can miss the band edges. The cell is clamped, as above its acoustic resonances, so the part that a piezoelectric strain adds is left out.", "The product n³r is largest for about the same light and field as r.", "The ratio of n³r to the clamped permittivity along the field is largest for about the same light and field as r."]}, "run_times": {"this_property": ["r²SCAN DFPT Raman tensors and χ⁽²⁾ with their ground state (54 atoms, 45 k-points, further k-points of its own for the field's response): 2.2 min on 16 vCPUs (AMD EPYC).", "r²SCAN DFPT Γ-point phonons, permittivity and Born charges with their ground state (54 atoms, 54 k-points, further k-points of its own for the field's response): 3.8 min on 16 vCPUs (AMD EPYC).", "Together these used 95 vCPU-minutes."]}}